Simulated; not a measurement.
{"formula": "Hf9W4Fe", "space_group": "P6_3/mmc", "property": "Bader charges", "method": {"name": "r²SCAN, with Bader's analysis of the density", "program": "our DFT code", "known_error": "In our tests on over 100 crystals, our DFT code's and VASP's mean charges of an element differed by 0.01 e in the median, and by about 0.3 e at most, in perchlorates, where our DFT code's match a calculation with all the electrons."}, "notes": ["Sites are numbered by element in the order of the structure's list, and are given only where an element's atoms differ by 0.05 e or more.", "A Bader charge is not an oxidation state: in a salt it's usually smaller, and in an alloy it also counts how the atoms share the space.", "Our own script averages the atoms' charges, and gives any maximum of the density on a bond between two like atoms of a non-metal or metalloid to those atoms.", "The values leave out spin–orbit coupling.", "The remaining notes are on the crystal's structure and ground state.", "r²SCAN puts the magnetic metals Cr, Fe and Co too low in energy beside many of their compounds, so one that has been made can seem unstable, most of all where that element is among its competing phases.", "r²SCAN can give a metal moments that are too large, or that the real one lacks, and can choose the wrong order."], "caution": "Some of these results are doubtful; see the notes after them.", "structure": {"cell": {"a": 8.68, "c": 8.441}, "sites": [["Hf", "6h", 0.5406, 0.0812, 0.25], ["Hf", "12k", 0.201, 0.402, 0.0592], ["W", "2a", 0, 0, 0], ["W", "6h", 0.8887, 0.7774, 0.25], ["Fe", "2c", "1/3", "2/3", 0.25]], "relaxed_in": "r²SCAN", "starting_structure": "a calculated one from the Materials Project"}, "values": {"mean_charges_e": null}, "ground_state": {"method": "r²SCAN", "program": "our DFT code", "energy_above_hull_meV_per_atom": 45, "magnetic_order": "antiferromagnetic", "kind_of_order_is_decided_in_this_method": false}, "notes_on_the_results": {"notes": ["A run for this analysis departs from the ground state's: a moment differs by 1.29 μB. So one of the two isn't converged, or they are in different states. For that reason its figures, which follow, don't count as the crystal's values.", "Bader charges, in e, as each element's mean: Hf +0.91, W −1.46 and Fe −2.33.", "Where an element's atoms differ, their charges by site are: Hf1 +0.70, Hf2 +1.01, W1 −0.76 and W2 −1.70.", "The atoms' regions have mean volumes, in Å³, of: Hf 17.8, W 23.2 and Fe 22.1.", "The remaining notes are on the crystal's structure and ground state.", "The magnetic order is undecided, since the lowest states are too close to rank with confidence."]}, "run_times": {"this_property": ["Our DFT code, r²SCAN single point with Bader charges, 2 runs (56 atoms, 108 k-points, spin-polarised): 20 to 26 min each on 32 vCPUs (AMD EPYC)."]}}